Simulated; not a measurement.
{"formula": "Li3PaNp2Te6", "space_group": "C2/m", "property": "Bader charges", "method": {"name": "r²SCAN+rVV10, with Bader's analysis of the density", "program": "our DFT code", "known_error": "In our tests on over 100 crystals, our DFT code's and VASP's mean charges of an element differed by 0.01 e in the median, and by about 0.3 e at most, in perchlorates, where our DFT code's match a calculation with all the electrons."}, "notes": ["A Bader charge is not an oxidation state: in a salt it's usually smaller, and in an alloy it also counts how the atoms share the space.", "Our own script averages the atoms' charges, and gives any maximum of the density on a bond between two like atoms of a non-metal or metalloid to those atoms.", "Electrons between the atoms, as in an electride, count as an atom's unless the density has a maximum there.", "The values leave out spin–orbit coupling.", "The remaining notes are on the crystal's structure and ground state.", "Few compounds of Pa have been made, so a missing competing phase is likelier than usual.", "A partly filled 5f shell has several states in r²SCAN, and a calculation can end in one that is up to 0.1 eV per atom above the lowest, with another gap and another ranking of the magnetic orders. In our tests, r²SCAN's volumes for metals with moments on uranium, plutonium or americium ran from 6% too small to 15% too large.", "The ground state's moments on protactinium and neptunium are the spins alone, without the orbital moments that spin–orbit coupling brings. The real moments on protactinium and neptunium, and their order, may be quite different, and in many such metals they vanish.", "DFT can miss strong correlation in the 5f bands of protactinium and neptunium, so the real states at the Fermi level may be quite different.", "r²SCAN+rVV10 can give a metal moments that are too large, or that the real one lacks, and can choose the wrong order."], "caution": "The crystal's structure or ground state is in some doubt; see the notes after the results.", "values": {"mean_charges_e": {"Li": 0.91, "Pa": 1.81, "Np": 1.59, "Te": -1.28}, "mean_basin_volumes_Å3": {"Li": 4.3, "Pa": 24.0, "Np": 23.8, "Te": 44.9}}, "structure": {"cell": {"a": 7.603, "b": 13.137, "c": 7.516, "beta": 109.51}, "sites": [["Li", "2a", 0, 0, 0], ["Li", "4g", 0, 0.3334, 0], ["Pa", "2d", 0, 0.5, 0.5], ["Np", "4h", 0, 0.1681, 0.5], ["Te", "4i", 0.2565, 0, 0.7611], ["Te", "8j", 0.2467, 0.1646, 0.2363]], "relaxed_in": "r²SCAN+rVV10", "starting_structure": "a calculated one from the Alexandria database"}, "ground_state": {"method": "r²SCAN+rVV10", "program": "our DFT code", "energy_above_hull_meV_per_atom": 30, "magnetic_order": "ferromagnetic", "kind_of_order_is_decided_in_this_method": false}, "notes_on_the_results": {"notes": ["The remaining notes are on the crystal's structure and ground state.", "The magnetic order is undecided, since the lowest states are too close to rank with confidence."]}, "run_times": {"this_property": ["Our DFT code, r²SCAN+rVV10 single point with Bader charges (12 atoms, 384 k-points, spin-polarised): 8.1 min on 16 vCPUs (Intel Xeon)."]}}